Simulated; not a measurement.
{"formula": "La5Pd2Ge", "space_group": "I4/mcm", "property": "orbital make-up of the electronic states", "method": {"name": "r²SCAN, with Löwdin's projections of the states", "program": "our DFT code", "known_error": "In our tests on 61 crystals, our DFT code and VASP agreed within 0.05 eV on a centre and 1 point on a share nine times in ten, but another choice of orbitals often changes a share by 10 to 60% of itself, and typically moves a centre by 0.1 eV, or by 0.3 for an early metal's d and 0.7 for a metal's p."}, "notes": ["Our DFT code projects the states on free atoms' orbitals, made orthogonal by Löwdin's method, and our own script averages over energy, so counts and shares are approximate.", "A shell's centre is the mean energy of the middle 80% of its filled states, over all its element's atoms, and its marks are the means around their 10% and 90% points. Its count includes its share of the bonds, so a formally empty shell has one too.", "Energies are from the Fermi level, and states are counted down to −12 eV, or −17 for La 5d, Ge 4s and Ge 4p. A shell may have gaps between its marks, so its centre is a mean and needn't be a level. Weight in a distant band can pull a mark far out, and the centre too.", "Densities of states are of both spins, and are converged to about 5%, except beside narrow peaks and in dips. Those at the Fermi level are averaged over about 0.1 eV, so beside a steep edge they take in its tail.", "The rest of the states lies in shells that aren't named, such as most elements' outer s, or in no orbital, as between the atoms. Most metals' empty p shells aren't projected on, so their neighbours' counts and shares take in part of that weight.", "The d shell of La is wide enough to take in part of the neighbours' states, so its weight in the filled states and at the Fermi level can be too high.", "The f shell of La is empty in the free atom, so its count is mixed in from other states, and its weight in the filled states and at the Fermi level depends much on the projection."], "caution": "The crystal's structure or ground state is in some doubt; see the notes after the results.", "structure": {"cell": {"a": 8.188, "c": 13.486}, "sites": [["La", "4c", 0, 0, 0], ["La", "16l", 0.1626, 0.6626, 0.1454], ["Pd", "8h", 0.37, 0.87, 0], ["Ge", "4a", 0, 0, 0.25]], "relaxed_in": "r²SCAN", "starting_structure": "a calculated one from the Alexandria database"}, "values": {"filled_shells": {"La 5d": {"electrons_per_atom": 2.1, "centre_eV": -1.71, "lower_mark_eV": -4.1, "upper_mark_eV": -0.3}, "La 4f": {"electrons_per_atom": 0.2, "centre_eV": -1.58, "lower_mark_eV": -3.7, "upper_mark_eV": -0.2}, "Pd 4d": {"electrons_per_atom": 9.2, "centre_eV": -3.56, "lower_mark_eV": -4.0, "upper_mark_eV": -2.9}, "Ge 4s": {"electrons_per_atom": 1.4, "centre_eV": -8.01, "lower_mark_eV": -8.2, "upper_mark_eV": -7.4}, "Ge 4p": {"electrons_per_atom": 3.0, "centre_eV": -1.83, "lower_mark_eV": -2.7, "upper_mark_eV": -0.8}}, "states_at_the_fermi_level_per_eV_per_atom": 0.82, "mean_states_per_eV_per_atom_in_ranges_from_the_fermi_level": {"−1.5 to 0 eV": 0.63, "−0.3 to 0 eV": 0.69, "0 to 0.3 eV": 1.2, "0 to 1.5 eV": 1.44}, "shares_at_the_fermi_level_percent": {"La 5d": 71, "La 4f": 7, "Pd 4d": 5, "Ge 4p": 3, "the rest": 13}, "states_at_the_fermi_level_per_eV_per_atom_of_its_element": {"La 5d": 0.94, "La 4f": 0.098, "Pd 4d": 0.15, "Ge 4s": 0.03, "Ge 4p": 0.22}}, "ground_state": {"method": "r²SCAN", "program": "our DFT code", "energy_above_hull_meV_per_atom": 44, "magnetic_order": "ferromagnetic", "kind_of_order_is_decided_in_this_method": false}, "notes_on_the_results": {"notes": ["Within 1.5 eV of the Fermi level the density of states, per eV and atom and averaged over about 0.1 eV, is highest (1.97) at the upper end of that range. Within 1.5 eV of the Fermi level it is lowest (0.16) at −1.20 eV.", "The remaining notes are on the crystal's structure and ground state.", "The magnetic order is undecided, since the lowest states are too close to rank with confidence. DFT often gives a metal weak moments that the real one lacks, so this one's may not be real."]}, "run_times": {"this_property": ["Our DFT code, r²SCAN single point with density of states, 2 runs (16 atoms, 10×10×10 k-mesh for the density of states, spin-polarised): 94 s (6×6×6 k-mesh) and 3.6 min (8×8×8 k-mesh) on 16 vCPUs (AMD EPYC)."]}}